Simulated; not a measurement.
{"formula": "Sr2InGeSe5", "space_group": "Cmc2_1", "property": "Bader charges", "method": {"name": "r²SCAN+rVV10, with Bader's analysis of the density", "program": "our DFT code", "known_error": "In our tests on over 100 crystals, our DFT code's and VASP's mean charges of an element differed by 0.01 e in the median, and by about 0.3 e at most, in perchlorates, where our DFT code's match a calculation with all the electrons."}, "notes": ["Sites are numbered by element in the order of the structure's list, and are given only where an element's atoms differ by 0.05 e or more.", "A Bader charge is not an oxidation state: in a salt it's usually smaller, and in an alloy it also counts how the atoms share the space.", "Our own script averages the atoms' charges, and gives any maximum of the density on a bond between two like atoms of a non-metal or metalloid to those atoms.", "Electrons between the atoms, as in an electride, count as an atom's unless the density has a maximum there."], "values": {"mean_charges_e": {"Sr": 1.53, "In": 1.16, "Ge": 0.84, "Se": -1.01}, "charges_of_unlike_sites_e": {"Se1": -0.74, "Se2": -1.1, "Se3": -0.94, "Se4": -1.21, "Se5": -1.05}, "mean_basin_volumes_Å3": {"Sr": 19.4, "In": 18.2, "Ge": 16.5, "Se": 32.9}}, "structure": {"cell": {"a": 4.311, "b": 18.136, "c": 12.173}, "sites": [["Sr", "4a", 0, 0.1175, 0], ["Sr", "4a", 0, 0.1217, 0.3676], ["In", "4a", 0, 0.214, 0.6555], ["Ge", "4a", 0, 0.4366, 0.2402], ["Se", "4a", 0, 0.0468, 0.6479], ["Se", "4a", 0, 0.2912, 0.0111], ["Se", "4a", 0, 0.3112, 0.3133], ["Se", "4a", 0, 0.3577, 0.681], ["Se", "4a", 0, 0.4986, 0.4125]], "relaxed_in": "r²SCAN+rVV10", "starting_structure": "a calculated one from the Alexandria database"}, "ground_state": {"method": "r²SCAN+rVV10", "program": "our DFT code", "energy_above_hull_meV_per_atom": 46, "magnetic_order": "none"}, "run_times": {"this_property": ["Our DFT code, r²SCAN+rVV10 single point with Bader charges (18 atoms, 180 k-points): 44 s on 16 vCPUs (AMD EPYC)."]}}